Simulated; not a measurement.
{"formula": "TlBS2", "space_group": "R-3m", "property": "dielectric response", "method": {"name": "r²SCAN perturbation theory, at 0 K", "program": "dft", "known_error": "In our tests against measurements, in r²SCAN, electronic permittivities of main-group and closed-shell compounds were typically 4% too high (65 crystals), and static ones under 20 were 4% off (85, mostly measured at room temperature)."}, "notes": ["The indices and the reflectance, at normal incidence, hold well below the gap and above the vibrations, and the polarisability is by Clausius and Mossotti's relation. A single permittivity is a mean over directions, and the single index and the reflectance follow from the mean electronic permittivity. The principal indices are listed lowest first, and the birefringence is their spread.", "Tensors have x along a and y in the plane of a and b, and a Born tensor is that of the atom at its site's listed position, with a row for each direction of the field. An element's sites are numbered in the structure's order.", "The listed frequencies are harmonic, at Γ and transverse, with each degenerate set given once. Stability away from Γ wasn't calculated.", "The values leave out spin–orbit coupling.", "The remaining notes are on the crystal's structure and ground state.", "The gap in r²SCAN is typically 20 to 30% too narrow, by our tests."], "values": {"static_permittivity": 18.5, "electronic_permittivity": 6.66, "ionic_permittivity": 11.8, "refractive_index": 2.58, "principal_refractive_indices": [2.485, 2.627, 2.627], "birefringence": 0.141, "reflectance_below_the_gap": 0.195, "electronic_polarisability_Å3_per_formula_unit": 13.4, "static_permittivity_tensor": [[17.3, 0, 0], [0, 17.3, 0], [0, 0, 21.0]], "electronic_permittivity_tensor": [[6.9, 0, 0], [0, 6.9, 0], [0, 0, 6.18]], "born_charges_e": [{"site": "Tl", "mean": 2.08, "tensor": [[2.07, 0.14, -0.56], [0.14, 2.23, 0.32], [-0.5, 0.29, 1.93]]}, {"site": "B", "mean": 1.67, "tensor": [[1.86, -0.15, 0.65], [-0.15, 1.68, -0.38], [0.34, -0.2, 1.48]]}, {"site": "S1", "mean": -1.84, "tensor": [[-1.72, -0.48, 0.03], [-0.48, -2.27, -0.02], [0.03, -0.02, -1.52]]}, {"site": "S2", "mean": -1.91, "tensor": [[-1.74, -0.31, -0.41], [-0.31, -2.1, 0.24], [-0.22, 0.12, -1.89]]}], "infrared_active_frequencies_cm-1": [34, 49, 50, 59, 69, 127, 194, 216, 242, 285, 300, 379, 399, 570, 603, 661, 713, 732], "permittivity_that_each_adds": [0.09, 0.23, 1.7, 3.04, 5.83, 0.02, 0.12, 0.08, 0.0, 0.07, 0.0, 0.03, 0.02, 0.22, 0.16, 0.1, 0.0, 0.12], "other_optical_frequencies_cm-1": [28, 31, 36, 36, 38, 54, 61, 122, 136, 143, 161, 198, 224, 257, 294, 298, 313, 319, 371, 394, 399, 538, 557, 643, 660, 705, 724, 738], "highest_polar_longitudinal_frequency_cm-1": 744}, "structure": {"cell": {"a": 10.01, "c": 17.75}, "sites": [["Tl", "18h", 0.1338, 0.8662, 0.0919], ["B", "18h", 0.1022, 0.8978, 0.2959], ["S", "18h", 0.1062, 0.8938, 0.7375], ["S", "18h", 0.1256, 0.8744, 0.4056]], "relaxed_in": "r²SCAN", "starting_structure": "a measured one from the Crystallography Open Database"}, "ground_state": {"method": "r²SCAN", "program": "dft", "energy_above_hull_meV_per_atom": 0, "magnetic_order": "none"}, "notes_on_the_results": {"notes": ["Of the 11.8 that the ions add to the mean permittivity, 5.83 comes from the vibration at 69 cm⁻¹ (kinetic energy 63% S, 26% Tl and 11% B), 3.04 from that at 59 cm⁻¹ (59% Tl and 36% S) and 1.70 from that at 50 cm⁻¹ (68% Tl and 28% S). The lowest vibration that adds 0.1 or more is at 49 cm⁻¹ (99% Tl), and adds 0.23. The polar vibrations' mean frequency, weighted by what each adds and taken over inverse squares, is 64 cm⁻¹.", "The lowest optical vibration's kinetic energy is 100% Tl, and the highest one's 95% B.", "The structure's symmetry forbids piezoelectricity."]}, "run_times": {"this_property": ["r²SCAN DFPT Γ-point phonons, permittivity and Born charges with their ground state (24 atoms, 50 k-points, further k-points of its own for the field's response): 61 s on 16 vCPUs (AMD EPYC).", "r²SCAN DFPT Γ-point phonons with their ground state (24 atoms, 175 k-points): 2.2 min on 16 vCPUs (AMD EPYC).", "Together these used 52 vCPU-minutes."]}}